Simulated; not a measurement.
{"formula": "Ba3GeO", "space_group": "Pnma", "property": "spin–orbit splittings at the band edges", "method": {"name": "r²SCAN with spin–orbit coupling", "program": "dft", "known_error": "In our tests on 11 semiconductors with no atom heavier than tellurium, r²SCAN's split-off energies were typically 5% under the measured ones (in Carrier and Wei, arXiv:cond-mat/0403409), while its gaps are usually too narrow, and its spin splittings have had only one test against measurement (Sakano et al., arXiv:1205.3005)."}, "notes": ["The bands, and so the gap, were made self-consistent with spin–orbit coupling, with no atom moved.", "The crystal has an inversion, which with time reversal keeps every level twofold, so no band's spins are split.", "Coordinates of k are in the reciprocal axes of the conventional cell."], "caution": "The crystal's structure or ground state is in some doubt; see the notes after the results.", "values": {"r²SCAN_gap_without_the_coupling_eV": 0.45, "r²SCAN_gap_with_the_coupling_eV": 0.45, "valence_top_at": "near k = (0.02, 0.09, 0)", "conduction_bottom_at": "Γ", "valence_spin_splitting_meV": 0, "valence_spin_splitting_coefficient_α_eV_Å": 0, "conduction_spin_splitting_meV": 0, "conduction_spin_splitting_coefficient_α_eV_Å": 0}, "measured": ["Measured: band gap 0.58 eV (orthorhombic inverse perovskite, ceramic, 300 K, diffuse reflectance)."], "structure": {"cell": {"a": 7.582, "b": 10.701, "c": 7.513}, "sites": [["Ba", "4c", 0.0147, 0.25, 0.0733], ["Ba", "8d", 0.2171, 0.0381, 0.7162], ["Ge", "4c", 0.4706, 0.25, 0.9903], ["O", "4a", 0, 0, 0]], "relaxed_in": "r²SCAN+rVV10", "starting_structure": "a calculated one from the Materials Project"}, "ground_state": {"method": "r²SCAN+rVV10", "program": "dft", "energy_above_hull_meV_per_atom": 0, "magnetic_order": "none"}, "notes_on_the_results": {"notes": ["Without the coupling, neither edge is a threefold level that lies clear of the other bands, so no split-off energy is given.", "The remaining notes are on the crystal's structure and ground state.", "In r²SCAN+rVV10, a gap as narrow as this crystal's is often half the real one, or less."]}, "run_times": {"this_property": ["r²SCAN single point, 2 runs (20 atoms): 14 s (3×3×3 k-mesh) and 22 s (72 k-points) on 4 vCPUs (AMD EPYC).", "r²SCAN single point with band energies (20 atoms, 36 k-points, bands at 72 k-points): 30 s on 16 vCPUs (AMD EPYC).", "r²SCAN single point with band energies, 2 runs (20 atoms, 36 k-points): 24 s (bands at 4 k-points) and 26 s (bands at 7 k-points) on 4 vCPUs (AMD EPYC).", "r²SCAN+SOC single point with band energies (20 atoms, 24 k-points, with a search for the band edges): 24 min on 16 vCPUs (AMD EPYC).", "Together these used 6.7 vCPU-hours."]}}